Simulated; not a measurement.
{"formula": "K2NaTlAs2", "space_group": "Ibam", "property": "effective masses", "method": {"name": "r²SCAN+rVV10 without spin–orbit coupling or phonons, as the bare bands' conductivity masses, averaged over each edge's carriers at 300 K", "program": "The DFT code and BoltzTraP2 26.3.1", "known_error": "In our tests against HSE06 with spin–orbit coupling, r²SCAN's mean masses were 8% off for the electrons of 12 semiconductors and 13% off for the holes of nine, which were mostly too light."}, "notes": ["A carrier's mass is the harmonic mean over directions.", "The distance to the next band is the least at one k-point, among the states within 0.1 eV of the edge.", "Spin–orbit coupling on its heavy atoms can change the masses markedly.", "Values are capped at 50 mₑ. A heavier mass is only rough, and the interpolation's noise can make it far too light.", "Coordinates of k are in the reciprocal axes of the conventional cell.", "The remaining notes are on the crystal's structure and ground state.", "Without spin–orbit coupling, a narrow gap in r²SCAN+rVV10 of a compound of Sb, Te, Hg or Tl can be too wide as well as too narrow."], "caution": "Some of these results are doubtful; see the notes after them.", "structure": {"cell": {"a": 6.706, "b": 15.328, "c": 6.865}, "sites": [["K", "8j", 0.2443, 0.1735, 0], ["Na", "4a", 0, 0, 0.25], ["Tl", "4b", 0.5, 0, 0.25], ["As", "8j", 0.2268, 0.3952, 0]], "relaxed_in": "r²SCAN+rVV10", "starting_structure": "a calculated one from the Open Quantum Materials Database"}, "values": {"electron_mass_mₑ": 0.65, "electron_masses_by_direction_mₑ": {"along a": 0.43, "along b": 0.85, "along c": 0.9}, "electron_density_of_states_mass_mₑ": 0.88, "effective_density_of_conduction_states_at_300_K_per_cm3": 2.1e+19, "conduction_bottom_at": "Γ", "distance_to_the_next_conduction_band_eV": 0.17, "hole_mass_mₑ": 0.92, "hole_masses_by_direction_mₑ": {"along a": 0.47, "along c": 0.89, "along b": "over 50"}, "hole_density_of_states_mass_mₑ": 2.2, "effective_density_of_valence_states_at_300_K_per_cm3": 7.9e+19, "valence_top_at": "Γ", "distance_to_the_next_valence_band_eV": 0.1}, "ground_state": {"method": "r²SCAN+rVV10", "program": "dft", "energy_above_hull_meV_per_atom": 0, "magnetic_order": "none"}, "notes_on_the_results": {"notes": ["Holes, whose edge lies at Γ: 0.47 mₑ along a, 0.89 along c and 56 along b, with a harmonic mean of 0.92. Their density-of-states mass, with all bands and valleys, is 2.15 mₑ. At the edge's own wavevector, the next band lies 0.17 eV lower. Among the states within 0.1 eV of the edge, that vertical distance falls to about 0.10 eV.", "With spin–orbit coupling the conduction bottom is at the zone-boundary point k = (0, 1, 0), so the electrons' masses may differ from these."]}, "run_times": {"this_property": ["r²SCAN+rVV10 single point with band energies, 6 runs (12 atoms, 64 k-points): from 12 s (bands at 32 k-points) to 39 s (bands at 320 k-points) on 16 vCPUs (Intel Xeon), summing to 2.9 min.", "r²SCAN+rVV10 single point with band energies (12 atoms, 64 k-points, bands at 1 k-point): 11 s on 4 vCPUs (Intel Xeon).", "BoltzTraP2, band interpolation and Boltzmann transport (12 atoms, 5 bands, 666 irreducible k-points): 12 s on 4 vCPUs (Intel Xeon).", "Together these used 48 vCPU-minutes."]}}